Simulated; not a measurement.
{"formula": "BiRuSbO6", "space_group": "P-31c", "property": "electric field gradients and quadrupole couplings", "method": {"name": "r²SCAN", "program": "dft", "known_error": "In our tests on 74 crystals, none a known magnet or with a U, 83 quadrupole couplings lay typically 10% from the measured ones, but small ones can be far off, and in four salts with nearly degenerate d orbitals Fe's Mössbauer splittings were mostly 1.6 to 3 times too large."}, "notes": ["The gradients are for atoms at rest. Vzz is the tensor's principal value of largest size. A coupling is the size of eQVzz/h, for the isotope's tabulated quadrupole moment Q (Stone, IAEA, INDC(NDS)-0833, 2021, and for Bi arXiv:2503.19488). The gradients are calculated with harder PAW data than usual, which can change the gradients at elements other than Bi by about a tenth.", "Spin–orbit coupling is left out, which can move the gradients at and beside Bi and Sb. In our tests it moved some heavy elements' by next to nothing, and Bi's in Bi₂Se₃ by over half.", "The gradients are those of the magnetic state, whose order, uneven filling of the orbitals or slight distortion can give a site a gradient or an asymmetry that the structure's symmetry forbids. Where it makes a site's atoms differ, the largest is given. An NQR line leaves out the hyperfine field of that order, which would split it.", "The remaining notes are on the crystal's structure and ground state.", "The ground state's two gaps alone don't show whether spin–orbit coupling has inverted the bands.", "With spin–orbit coupling a gap in r²SCAN is usually too narrow, unless the bands are inverted, so it needn't be nearer the real one than the gap without.", "The magnetic orders were compared without spin–orbit coupling, which is strong on Ru, and can change which is lowest.", "r²SCAN can choose the wrong magnetic order, or give one to a crystal that really has none."], "caution": "The crystal's structure or ground state is in some doubt; see the notes after the results.", "structure": {"cell": {"a": 5.279, "c": 9.874}, "sites": [["Bi", "2b", 0, 0, 0], ["Ru", "2c", "1/3", "2/3", 0.25], ["Sb", "2d", "2/3", "1/3", 0.25], ["O", "12i", 0.0002, 0.3682, 0.1401]], "relaxed_in": "r²SCAN", "starting_structure": "a calculated one from the Alexandria database"}, "values": {"sites": {"Bi": {"Vzz_1e21_V_per_m2": -9.81, "asymmetry": 0.0, "Vzz_axis": "along c", "isotope": "209Bi", "quadrupole_coupling_size_MHz": 100, "highest_NQR_line_MHz": 16.7}, "Ru": {"Vzz_1e21_V_per_m2": -18.2, "asymmetry": 0.0, "isotope": "101Ru", "quadrupole_coupling_size_MHz": 202, "highest_NQR_line_MHz": 60.7}, "Sb": {"Vzz_1e21_V_per_m2": 5.62, "asymmetry": 0.0, "isotope": "121Sb", "quadrupole_coupling_size_MHz": 73.8, "highest_NQR_line_MHz": 22.1}, "O": {"Vzz_1e21_V_per_m2": -8.92, "asymmetry": 0.26, "isotope": "17O", "quadrupole_coupling_size_MHz": 5.52, "highest_NQR_line_MHz": 1.63}}}, "ground_state": {"method": "r²SCAN", "program": "dft", "energy_above_hull_meV_per_atom": 69, "magnetic_order": "antiferromagnetic"}, "notes_on_the_results": {"notes": ["By Löwdin's projections, Bi's p orbital along the axis of Vzz holds 0.51 electrons, and the two across it 0.47 each on average. These counts move charge from anions to cations, so they compare only between sites with like neighbours, and to about 0.03 electron. In our tests an imbalance of under 0.2 electron followed the gradient poorly.", "The remaining notes are on the crystal's structure and ground state.", "Without a U, the gap in r²SCAN of a compound with moments on an open d shell can be several times too narrow."]}, "run_times": {"this_property": ["r²SCAN single point with electric field gradients (18 atoms, 196 k-points, spin-polarised, 800 eV cutoff): 74 s on 16 vCPUs (AMD EPYC).", "r²SCAN single point (18 atoms, 196 k-points, spin-polarised): 31 s on 16 vCPUs (AMD EPYC).", "Together these used 28 vCPU-minutes."]}}